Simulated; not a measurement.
{"formula": "K3Ca2PaSe6", "space_group": "C2/m", "property": "band gap", "method": {"name": "HSE06, without phonons or spin–orbit coupling, but for the values that name the coupling", "program": "dft", "known_error": "In our three tests on gaps that end in an empty f level, HSE06 without spin–orbit coupling lay 0 to 1.1 eV above the measured optical gap."}, "notes": ["The change that spin–orbit coupling makes to the gap is from HSE06 made self-consistent with it.", "Coordinates of k are in the reciprocal axes of the conventional cell.", "The remaining notes are on the crystal's structure and ground state.", "Few compounds of Pa have been made, so a missing competing phase is likelier than usual."], "values": {"band_gap_eV": 3.08, "gap_type": "direct", "valence_top_at": "zone-boundary point k = (0, 1, 0.5)", "conduction_bottom_at": "zone-boundary point k = (0, 1, 0.5)", "least_direct_gap_eV": 3.08, "band_gap_with_spin_orbit_eV": 2.91, "gap_type_with_spin_orbit": "indirect, but nearly direct", "least_direct_gap_with_spin_orbit_eV": 2.94}, "structure": {"cell": {"a": 7.34, "b": 12.706, "c": 7.909, "beta": 108}, "sites": [["K", "2a", 0, 0, 0], ["K", "4g", 0, 0.328, 0], ["Ca", "4h", 0, 0.1661, 0.5], ["Pa", "2d", 0, 0.5, 0.5], ["Se", "4i", 0.2555, 0, 0.7095], ["Se", "8j", 0.2272, 0.3421, 0.7082]], "relaxed_in": "r²SCAN+rVV10", "starting_structure": "a calculated one from the Alexandria database"}, "ground_state": {"method": "r²SCAN+rVV10", "program": "dft", "energy_above_hull_meV_per_atom": 0, "band_gap_eV": 2.08, "band_gap_with_spin_orbit_eV": 1.91, "magnetic_order": "none"}, "notes_on_the_results": {"notes": ["The valence bands are as high at a point near k = (0.44, 0.42, −0.33), to within 0.01 eV."]}, "run_times": {"this_property": ["HSE06 single point with band energies, 2 runs (12 atoms): 72 s (3×3×3 k-mesh, bands at 7 k-points) and 85 s (18 k-points, bands at 2 k-points) on 16 vCPUs.", "HSE06+SOC single point with band energies (12 atoms, 18 k-points, bands at 2 k-points): 3.3 min on 32 vCPUs (AMD EPYC).", "Together these used 2.4 vCPU-hours."]}}